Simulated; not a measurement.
{"formula": "CaPdBi2", "space_group": "Cmcm", "property": "orbital make-up of the electronic states", "method": {"name": "r²SCAN+rVV10, with Löwdin's projections of the states", "program": "our DFT code", "known_error": "In our tests on 61 crystals, our DFT code and VASP agreed within 0.05 eV on a centre and 1 point on a share nine times in ten, but another choice of orbitals often changes a share by 10 to 60% of itself, and typically moves a centre by 0.1 eV, or by 0.3 for an early metal's d and 0.7 for a metal's p."}, "notes": ["Our DFT code projects the states on free atoms' orbitals, made orthogonal by Löwdin's method, and our own script averages over energy, so counts and shares are approximate.", "A shell's centre is the mean energy of the middle 80% of its filled states, over all its element's atoms, and its marks are the means around their 10% and 90% points. Its count includes its share of the bonds, so a formally empty shell has one too.", "Energies are from the Fermi level, and states are counted down to −12 eV, or −17 for Bi 6s and Bi 6p. A shell may have gaps between its marks, so its centre is a mean and needn't be a level. Weight in a distant band can pull a mark far out, and the centre too.", "Densities of states are of both spins, and are converged to about 5%, except beside narrow peaks and in dips. Those at the Fermi level are averaged over about 0.1 eV, so beside a steep edge they take in its tail.", "The rest of the states lies in shells that aren't named, such as most elements' outer s, or in no orbital, as between the atoms. Most metals' empty p shells aren't projected on, so their neighbours' counts and shares take in part of that weight.", "The empty d shell of Ca is projected on for the shares, and not for the counts.", "The d shell of Ca is wide enough to take in part of the neighbours' states, so its weight at the Fermi level can be too high.", "These states are calculated without spin–orbit coupling, which would split Bi 6p."], "caution": "The crystal's structure or ground state is in some doubt; see the notes after the results.", "values": {"filled_shells": {"Pd 4d": {"electrons_per_atom": 9.4, "centre_eV": -3.11, "lower_mark_eV": -4.3, "upper_mark_eV": -1.8}, "Bi 6s": {"electrons_per_atom": 1.9, "centre_eV": -11.08, "lower_mark_eV": -12.5, "upper_mark_eV": -5.4}, "Bi 6p": {"electrons_per_atom": 3.6, "centre_eV": -3.03, "lower_mark_eV": -5.6, "upper_mark_eV": -0.6}}, "states_at_the_fermi_level_per_eV_per_atom": 0.45, "mean_states_per_eV_per_atom_in_ranges_from_the_fermi_level": {"−1.5 to 0 eV": 0.47, "−0.3 to 0 eV": 0.52, "0 to 0.3 eV": 0.41, "0 to 1.5 eV": 0.44}, "shares_at_the_fermi_level_percent": {"Bi 6p": 55, "Pd 4d": 16, "Ca 3d": 15, "Bi 6s": 6, "the rest": 8}, "states_at_the_fermi_level_per_eV_per_atom_of_its_element": {"Ca 3d": 0.28, "Pd 4d": 0.29, "Bi 6s": 0.053, "Bi 6p": 0.5}}, "structure": {"cell": {"a": 4.333, "b": 11.419, "c": 8.307}, "sites": [["Ca", "4c", 0, 0.0618, 0.25], ["Pd", "4c", 0, 0.7689, 0.25], ["Bi", "8f", 0, 0.364, 0.0434]], "relaxed_in": "r²SCAN+rVV10", "starting_structure": "a calculated one from the Alexandria database"}, "ground_state": {"method": "r²SCAN+rVV10", "program": "our DFT code", "energy_above_hull_meV_per_atom": 78, "magnetic_order": "none"}, "notes_on_the_results": {"notes": ["Within 1.5 eV of the Fermi level the density of states, per eV and atom and averaged over about 0.1 eV, is highest (0.55) at the upper end of that range. Within 1.5 eV of the Fermi level it is lowest (0.40) at +0.35 eV.", "The remaining notes are on the crystal's structure and ground state.", "Another structure of this formula, one from Alexandria in space group P4/nmm, lies 55 meV per atom below the crystal."]}, "run_times": {"this_property": ["Our DFT code, r²SCAN+rVV10 single point with density of states, 2 runs (8 atoms, 405 k-points, 2,048-point k-mesh for the density of states): 49 to 70 s each on 16 vCPUs (Intel Xeon).", "Of these, the runs added for the analysis of the shells (methods run: r²SCAN+rVV10) used 19 vCPU-minutes.", "Of these, the runs added for the analysis of the Fermi level (methods run: r²SCAN+rVV10) used 13 vCPU-minutes.", "A calculation may also rest on runs that weren't added for it."]}}